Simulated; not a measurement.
{"formula": "Sr2CuTaO6", "space_group": "Fm-3m", "property": "orbital make-up of the electronic states", "method": {"name": "r²SCAN, with Löwdin's projections of the states", "program": "our DFT code", "known_error": "In our tests on 61 crystals, our DFT code and VASP agreed within 0.05 eV on a centre and 1 point on a share nine times in ten, but another choice of orbitals often changes a share by 10 to 60% of itself, and typically moves a centre by 0.1 eV, or by 0.3 for an early metal's d and 0.7 for a metal's p."}, "notes": ["Our DFT code projects the states on free atoms' orbitals, made orthogonal by Löwdin's method, and our own script averages over energy, so counts and shares are approximate.", "A shell's centre is the mean energy of the middle 80% of its filled states, over all its element's atoms, and its marks are the means around their 10% and 90% points. Its count includes its share of the bonds, so a formally empty shell has one too.", "What a shell has below the lowest energy that is counted, as in the 2s bands of N, O and F, is left out, so its count can be short.", "Energies are from the valence-band top, and states are counted down to −12 eV. A shell may have gaps between its marks, so its centre is a mean and needn't be a level. Weight in a distant band can pull a mark far out, and the centre too.", "The shares of the highest filled and the lowest empty state are means over any states that are degenerate with them. Those within 0.3 eV can differ, since a flatter band nearby can outweigh that state.", "The rest of the states lies in shells that aren't named, such as most elements' outer s, or in no orbital, as between the atoms. Most metals' empty p shells aren't projected on, so their neighbours' counts and shares take in part of that weight.", "The empty d shell of Sr is projected on for the shares, and not for the counts.", "The d shell of Sr is wide enough to take in part of the neighbours' states, so its weight in the filled states can be too high.", "These states are calculated without spin–orbit coupling, which would split Ta 5d.", "The remaining notes are on the crystal's structure and ground state.", "r²SCAN can choose the wrong magnetic order, or give one to a crystal that really has none."], "caution": "The crystal's structure or ground state is in some doubt; see the notes after the results.", "values": {"filled_shells": {"Cu 3d": {"electrons_per_atom": 8.8, "centre_eV": -3.56, "lower_mark_eV": -5.5, "upper_mark_eV": -1.1}, "Ta 5d": {"electrons_per_atom": 2.4, "centre_eV": -3.7, "lower_mark_eV": -5.3, "upper_mark_eV": -2.2}, "O 2p": {"electrons_per_atom": 5.1, "centre_eV": -2.21, "lower_mark_eV": -4.8, "upper_mark_eV": -0.4}}, "shares_within_0.3_eV_of_the_valence_band_top_percent": {"O 2p": 89, "Cu 3d": 7, "Sr 4d": 1, "Ta 5d": 1, "the rest": 2}, "shares_within_0.3_eV_of_the_conduction_band_bottom_percent": {"Cu 3d": 48, "O 2p": 43, "Ta 5d": 2, "the rest": 6}, "shares_of_the_highest_filled_state_percent": {"O 2p": 83, "Cu 3d": 13, "Ta 5d": 1, "the rest": 3}, "shares_of_the_lowest_empty_state_percent": {"Cu 3d": 51, "O 2p": 37, "Ta 5d": 5, "the rest": 8}}, "structure": {"cell": {"a": 7.874}, "sites": [["Sr", "8c", 0.25, 0.25, 0.25], ["Cu", "4a", 0, 0, 0], ["Ta", "4b", 0.5, 0.5, 0.5], ["O", "24e", 0.25, 0, 0]], "relaxed_in": "r²SCAN", "starting_structure": "a calculated one from the Open Quantum Materials Database"}, "ground_state": {"method": "r²SCAN", "program": "our DFT code", "energy_above_hull_meV_per_atom": 29, "magnetic_order": "antiferromagnetic"}, "notes_on_the_results": {"notes": ["The remaining notes are on the crystal's structure and ground state.", "Without a U, the gap in r²SCAN of a compound with moments on an open d shell can be several times too narrow."]}, "run_times": {"this_property": ["Our DFT code, r²SCAN single point with density of states, 2 runs (20 atoms, 6×6×6 k-mesh, 12×12×12 k-mesh for the density of states, spin-polarised): 62 s each on 16 vCPUs (AMD EPYC).", "Of these, the runs added for the analysis of the shells (methods run: r²SCAN) used 17 vCPU-minutes.", "Of these, the runs added for the analysis of the band edges (methods run: r²SCAN) used 17 vCPU-minutes.", "A calculation may also rest on runs that weren't added for it."]}}